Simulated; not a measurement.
{"step": "MoH2Cp2* → MoH2(Cp)* + (Cp)*", "covered_by": "H*, 18 in the cell, or 10.8 a nm²", "abbreviations": {"Cp": "cyclopentadienyl, C5H5"}, "face": "Mo(321)", "about": "Part of a network of reactions for the thermal atomic layer deposition of Mo on itself. The slab was cut from the crystal at rev-vdW-DF2's lattice (a = 3.149 Å), and is 8.2 Å thick, with its lowest 45% of atoms held. It has narrow (110) terraces, between close-packed steps. In rev-vdW-DF2's tests of this slab with Cl, CO and an adatom, a finer k-mesh than the energies' moved an energy of adsorption by up to 0.02 eV (0.9%), a wider cell (where the site was the same) by 0.010 eV (0.5%), and more held layers by 0.007 eV (0.4%), where the percentages are of those energies' mean size.", "method": "Plane-wave PAW DFT in our DFT code. rev-vdW-DF2 made the structures and vibrations, from starts that learned potentials proposed, and r²SCAN+rVV10, optB88-vdW and RPBE are single points on those structures. optB88-vdW is close kin to rev-vdW-DF2, so their agreement shows little. RPBE has no dispersion, so it binds large fragments too weakly, to the slab and to each other. A star marks what is adsorbed. Energies are electronic, with no zero-point energy unless they say so. PET-MAD ran with D3 dispersion. The slab is Mo99, with its lowest 45 atoms held, in a cell of 1.67 nm² by 25 Å, with a dipole correction. Its k-mesh is 2×2 shifted for structures and 2×2 shifted for energies, which are extrapolated from a Gaussian smearing of 0.2 eV. Each energy had a search for lower electronic states. rev-vdW-DF2's also tested for a magnet, and the other methods have spin only where it found one. In a bond or a structure the slab's atoms are marked (s) and the layer's (l), and z is from the slab's highest atom under the layer alone. Atoms count as bonded within 1.22 times the sum of their covalent radii plus 0.1 Å, and hollows of different stacking aren't told apart. Wavenumbers are with the slab held still, so by the reduced mass the stretch of a bond to one of its atoms is too low, by up to about half where that atom is much the lighter. The layer is held still too, so the stretch of a heavy atom's bond to one of its light atoms can be several times too low. The layer's copies are spectators, and whatever the equation names is added to them. Every structure has that same count, which stay whole on the slab but are arranged anew, and its energy is taken against the layer alone, as its own search arranged it, which needn't be the lowest way. What is added can squeeze the spectators into the rest of a small cell, which can cost more than on a wide face at this coverage. Only a metal atom that is added, bare or in a complex, may bond to spectators, and not if one of its ligands is their like. Any other bond to one counts as another species, and so as another step. Whether such a layer would form, or last at a process's temperature, isn't tested here. Each reactant and product is at its lowest found, in a cell of its own with the whole layer. But MoH2Cp2* was sought by landing the free molecule, so a lower form may lie behind a barrier. A path may pass through such a form, and the values still count from the given one.", "the_layer_alone_in_rev-vdW-DF2": {"copies_by_their_bonds": {"H to 2 Mo": 9, "H to 3 Mo": 9}}, "search": "The learned potential PET-MAD began 32 scans, tried tops in 112 further arrangements of the spectators, and refined the lowest. DFT tried 4 of its lowest paths, and a lower one may exist. Moves between sites, of the spectators too, are taken to be faster than the step.", "known_errors": ["Against 15 barriers of small molecules on Ru, Rh, Ir and NiAl, derived from measurements (three are those of functionals that match molecular beams, one of them RPBE), the mean absolute error was 0.41 eV (46% of the mean size) in rev-vdW-DF2, 0.50 (55%) in r²SCAN+rVV10, 0.35 (39%) in optB88-vdW and 0.16 (18%) in RPBE. On average rev-vdW-DF2 put the 7 from the gas 0.56 eV (77%) too low, the 5 splittings on the surface 0.29 eV (31%) too low and the 3 recombinations 0.28 eV (22%) too high. In rev-vdW-DF2, 29 differences between them of over 0.2 eV (0.87 on average) were 58% off, and 86% had the right sign. So rev-vdW-DF2 missed our pass mark (0.2 eV and 25%, with differences under 50% off and 85% right in sign). RPBE met it. Trends between faces are barely tested. No measured case had a halogen, a precursor or a large ligand, or was on Mo or a silicide.", "In all 26 whole reactions that were checked against tabulated enthalpies (of metal halides, carbonyls and RuO₄), all four methods put the way from the gaseous precursor to the film too far uphill, by a mean 1.6 to 1.9 eV a molecule (47% to 57% of the mean size). Their spread doesn't show this error, and how it's shared among the steps is unknown.", "That check is of clean faces. Among spectators only two values were checked, water's binding among O on Ru and CO's barrier to burning among O on Rh (with 0.44 of a layer, against the measured 0.5), and the mean absolute error was 0.18 eV (20% of the mean size) in rev-vdW-DF2, 0.33 (37%) in r²SCAN+rVV10, 0.18 (21%) in optB88-vdW and 0.27 (30%) in RPBE. These are too few for a pass.", "A lower arrangement may exist. A fragment that is no step's reactant has seldom had such a start.", "Of 161 random states and tops on covered faces, a search twice as long from another seed found one lower by over 0.1 eV for 29 (18%), by 1.12 eV at most, and only a higher one for 25. It found one for 1 of the 2 that had none.", "In 14 random cases with no spin in the narrower cells, VASP's r²SCAN+rVV10 gave the saddles' heights over their two ends within 0.008 eV of this program's on average (1.0% of their mean size), and 0.04 eV at worst."], "outcome": "The top is a saddle that was converged on DFT's forces, with a negative curvature along its mode. DFT relaxations from its two sides gave the structures before and after it. Those could stop at 0.05 eV/Å, so either may be a shelf and no true minimum.", "top_above_the_reactants_eV": {"covered": {"rev-vdW-DF2": 0.02, "r²SCAN+rVV10": 0.03, "optB88-vdW": 0.0, "RPBE": -0.01, "range": "0.04 eV, of values near zero (0.03 eV without RPBE)"}, "clean": {"rev-vdW-DF2": 0.01, "r²SCAN+rVV10": 0.0, "optB88-vdW": -0.02, "RPBE": -0.04}}, "top_above_the_free_molecule_eV": {"covered": {"rev-vdW-DF2": -3.11, "r²SCAN+rVV10": -3.49, "optB88-vdW": -2.66, "RPBE": -0.33, "range": "3.16 eV, 132% of their mean size (0.83 eV without RPBE)", "signs": "agree"}, "clean": {"rev-vdW-DF2": -4.54, "r²SCAN+rVV10": -5.06, "optB88-vdW": -4.33, "RPBE": -2.25}}, "rise_of_the_top_from_the_clean_face_eV": {"rev-vdW-DF2": 1.43, "r²SCAN+rVV10": 1.57, "optB88-vdW": 1.68, "RPBE": 1.91, "range": "0.48 eV, 29% of their mean size (0.25 eV without RPBE)", "signs": "agree"}, "entrance": "PET-MAD pressed the molecule through the layer onto the slab and lifted it off in several ways, and DFT relaxed only the highest point of the lowest one or two, with the height of its centre held and springs that keep its bonds from stretching far, which can raise it. A point whose layer then moved by over 0.8 Å is passed over, so the easiest way in may be lower. It lay 3.5 Å from the slab, and at -0.61 eV against the free molecule in rev-vdW-DF2. So no clear barrier over the gas was seen, but the potential may hide one further in.", "rates": {"about": "By transition-state theory, at kT/h over the highest in free energy of the top and the two sides, with no tunnelling, diffusion or count of equivalent paths. Where two fragments meet, a constant is per site, and is to be multiplied by both coverages. The adsorbate's atoms vibrate harmonically on a rigid slab, with imaginary modes and those under 50 cm⁻¹ raised to that, which understates the entropy of what is loosely bound. They leave out the layer's own vibrations and the entropy of its arrangements. The products apart have no energy here, so no rise to them is counted.", "°C": [200, 300, 400], "forward": {"rev-vdW-DF2_zero_point_change_to_the_top_eV": 0.0, "rev-vdW-DF2_prefactor_over_the_top_at_300_°C_per_s": "3.5e+12", "log10_rate_constant_per_s": {"rev-vdW-DF2": [12.4, 12.4, 12.5], "r²SCAN+rVV10": [12.2, 12.3, 12.3], "optB88-vdW": [12.6, 12.6, 12.6], "RPBE": [12.6, 12.6, 12.6], "range": [0.4, 0.3, 0.3], "range_without_RPBE": [0.4, 0.3, 0.3]}}, "from_the_gas": {"about": "Of an ideal gas that is trapped at every collision, and then either leaves or takes this step, on 15 sites a nm². It assumes a free way to where the path begins, which may be a ready hole in the layer, so the real chance may be orders of magnitude lower.", "collisions_per_site_and_s_at_10_Pa": [5300.0, 4900.0, 4500.0], "log10_chance_per_collision_if_the_way_in_is_free": {"rev-vdW-DF2": [0.0, 0.0, 0.0], "r²SCAN+rVV10": [0.0, 0.0, 0.0], "optB88-vdW": [0.0, 0.0, 0.0], "RPBE": [-1.3, -1.9, -2.4], "range": [1.3, 1.9, 2.4], "range_without_RPBE": [0.0, 0.0, 0.0]}}}, "in_rev-vdW-DF2": {"apart": {"MoH2Cp2*": "Mo to 6 Mo; C to 1 Mo (×2); C to 2 Mo (×2); C to 3 Mo; H to 1 Mo (×2)"}, "along_the_path": {"before": {"eV_against_the_top_on_the_structures_mesh": -0.01, "parting_Mo1–C6_Å": 2.55, "bonded": "Mo to 6 Mo; C to 1 Mo (×2); C to 2 Mo (×2); C to 3 Mo; H to 1 Mo (×2)"}, "top": {"eV_against_the_top_on_the_structures_mesh": 0.0, "parting_Mo1–C6_Å": 2.76, "bonded": "Mo to 6 Mo; C to 1 Mo (×2); C to 2 Mo (×3); H to 1 Mo (×2)"}, "after": {"eV_against_the_top_on_the_structures_mesh": -0.61, "parting_Mo1–C6_Å": 3.89, "bonded": "Mo to 6 Mo; C to 1 Mo (×2); C to 2 Mo (×3); H to 2 Mo; H to 1 Mo"}}, "at_the_top": {"bonds_to_the_slab_Å": {"Mo1–Mo(s)": [2.72, 2.87, 2.97, 3.17, 3.19, 3.19], "C2–Mo(s)": [2.19], "C4–Mo(s)": [2.4, 2.6], "C6–Mo(s)": [2.19], "C8–Mo(s)": [2.27, 2.5], "C10–Mo(s)": [2.44, 2.5], "H22–Mo(s)": [1.84], "H23–Mo(s)": [1.92]}, "own_bonds_Å": {"C2–C4": 1.46, "C4–C6": 1.5, "C6–C8": 1.49, "C2–C10": 1.48, "C8–C10": 1.51, "Mo1–C12": 2.37, "Mo1–C14": 2.4, "C12–C14": 1.42, "Mo1–C16": 2.39, "C14–C16": 1.42, "Mo1–C18": 2.33, "C16–C18": 1.43, "Mo1–C20": 2.33, "C12–C20": 1.42, "C18–C20": 1.44, "Mo1–H22": 1.85, "Mo1–H23": 1.8}, "bader_charge_e": -1.27, "bader_charges_e": {"Mo1": 0.85, "C2": -0.21, "C4": -0.26, "C6": -0.27, "C8": -0.27, "C10": -0.28, "C12": -0.12, "C14": -0.1, "C16": -0.12, "C18": -0.17, "C20": -0.12}, "work_function_eV": {"the_layer_alone": 5.09, "with_it": 3.94}, "wavenumbers_cm-1": "42i 71 77 90 121 123 139 163 216 266 298 308 314 328 403 452 479 536 566 572 613 677 688 707 733 768 783 791 813 815 822 868 874 884 895 907 926 932 985 995 1008 1032 1043 1053 1057 1074 1104 1142 1186 1200 1239 1269 1270 1337 1356 1403 1411 1448 1482 2976 2990 3041 3053 3072 3084 3100 3129 3140 3149", "to_the_nearest_spectators_Å": ["H23–H(l) 2.13", "H11–H(l) 2.30", "H19–H(l) 2.44"], "structure_Å": "Mo1 0.00 0.00 1.10; C2 -4.68 1.65 1.93; H3 -5.22 2.25 2.67; C4 -3.23 1.74 1.74; H5 -2.64 2.49 2.29; C6 -2.69 0.36 1.58; H7 -2.09 -0.06 2.38; C8 -3.86 -0.48 1.20; H9 -3.80 -1.54 1.47; C10 -5.12 0.30 1.51; H11 -5.86 -0.22 2.13; C12 -0.10 0.78 3.34; H13 -1.01 1.22 3.75; C14 0.95 1.51 2.71; H15 0.97 2.58 2.53; C16 1.96 0.59 2.33; H17 2.91 0.86 1.88; C18 1.53 -0.72 2.71; H19 2.14 -1.63 2.68; C20 0.25 -0.60 3.34; H21 -0.33 -1.41 3.77; H22 -0.75 1.68 0.86; H23 -0.82 -1.59 1.32; Mo(s) -0.64 -0.77 -1.59; Mo(s) 1.75 0.54 -1.51; Mo(s) -2.59 0.75 -0.57; Mo(s) -0.28 2.24 -0.83; Mo(s) 1.90 -1.58 -0.04; Mo(s) -0.50 -2.95 0.01; Mo(s) -4.57 2.52 -0.08; Mo(s) -4.95 -0.45 -0.80; Mo(s) -6.98 0.98 -0.01; H(l) -2.37 -2.59 0.25; H(l) -7.64 -0.71 0.76; H(l) 3.59 -2.01 0.76"}}, "notes": ["Where a top lies below the reactants or the products, the barrier is only the rise to the higher of those."], "doubts": ["Some of these results are doubtful; see the notes after them."], "notes_on_the_results": {"doubts": ["MoH2Cp2* has a ring that lies on the surface, and holds its Mo by only one carbon, so it's well on the way to splitting.", "MoH2Cp2* on the clean face has a ring that lies on the slab, and holds its Mo by only one carbon, so it's well on the way to splitting.", "On PET-MAD 18 of 112 starts of MoH2Cp2* on the clean face broke up, so it may split as it lands. Its state is only the lowest that stayed whole."]}, "run_times": ["a search for a fragment's layers with the learned potential PET-MAD (139 atoms): 1,909 s on 16 vCPUs (AMD EPYC).", "anneals by molecular dynamics, and relaxations with a learned potential, and not DFT (117 atoms): 124 s on one shared H100.", "relaxations with a learned potential, and not DFT (117 atoms): 2 s on one shared H100.", "rev-vdW-DF2 relaxation of a slab in our DFT code, 4 runs (117 atoms): 101 to 269 s each on 16 vCPUs (AMD EPYC, Intel Xeon).", "rev-vdW-DF2 single point on a slab in our DFT code, with a search for lower electronic states, 4 runs (117 to 140 atoms): 66 to 1,633 s each on 16 vCPUs (AMD EPYC, Intel Xeon).", "a search for a fragment's poses with the learned potential PET-MAD (122 atoms): 1,407 s on 16 vCPUs (AMD EPYC).", "a search for a step's saddles with the learned potential PET-MAD, 2 runs (122 to 140 atoms): 2,037 to 3,003 s each on 16 vCPUs (AMD EPYC, Intel Xeon).", "a search for a fragment's poses among spectators with the learned potential PET-MAD (140 atoms): 1,611 s on 16 vCPUs (Intel Xeon).", "rev-vdW-DF2 search for a saddle and its ends in our DFT code, with the learned potential PET-MAD choosing the steps (140 atoms): 6,175 s on 16 vCPUs (AMD EPYC).", "r²SCAN+rVV10 single point on a slab in our DFT code, with a search for lower electronic states, 2 runs (117 to 140 atoms): 314 to 608 s each on 16 vCPUs (AMD EPYC, Intel Xeon).", "optB88-vdW single point on a slab in our DFT code, with a search for lower electronic states, 2 runs (117 to 140 atoms): 72 to 99 s each on 16 vCPUs (AMD EPYC, Intel Xeon).", "RPBE single point on a slab in our DFT code, with a search for lower electronic states, 2 runs (117 to 140 atoms): 88 to 104 s each on 16 vCPUs (Intel Xeon).", "rev-vdW-DF2 force constants of an adsorbate by finite differences in our DFT code, 4 runs (140 atoms): 1,217 to 1,782 s each on 16 vCPUs (AMD EPYC)."]}